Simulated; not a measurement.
{"material": "amorphous Zr₅₂Pb₄₈ oxide", "family": "optical oxide films and glasses", "design": {"base": "Zr", "second": "Pb", "second_percent": 48, "third": null, "third_percent": 0, "fourth": null, "fourth_percent": 0}, "nominal_atomic_percent": {"O": 60.32, "Pb": 19.05, "Zr": 20.63}, "method": "The learned potential PET-MAD-S 1.6 cooled 6 melts of about 100 atoms (starting temperature 3700 to 4400 K) at 81 to 96 K/ps, with its pressure corrected to DFT's, to 45% of their starting temperature, and then to 300 K in a few ps. r²SCAN+rVV10 then relaxed each glass's atoms and volume at 0 K. Springs kept the hot anions from pairing. So fast a quench leaves more disorder than a real glass has, and the composition may really crystallise or unmix. VASP then calculated the cells in r²SCAN+rVV10 at one k-point, without spin. A cell counts as relaxed if no force is over 0.15 eV/Å. A learned potential proposes how the ions follow a strain or a field, and directions in which it slides are pinned. That can leave one cell's modulus a fifth too high. The moduli are Voigt's averages, an upper bound. Neighbours are counted within 1.32 times the cation's usual distance to its three nearest anions, and their means are over the cations. The mean bond length averages each kind of bond's median. The formation energy is from the elements' crystals and molecules, whose runs had their own cutoff and k-meshes, with no correction. The electrons' responses are plain r²SCAN's. The spectrum is of independent electrons on a finer mesh, with the empty bands raised by HSE06's shift. Tauc's line is fitted where α is 30,000 to 200,000 per cm, and no gap is given where it ends well below the cells' lowest transitions. The index is at 633 nm, from ε∞ in a finite field, with that spectrum's dispersion.", "check_against_measurements": {"summary": "Against measurements on dense films and bulk glasses of oxides and oxynitrides, this method's mean error, and its root-mean-square error in a change, were: density 1% low and 5% (45 cases); Young's modulus 18% low and 21% (29 cases); index 1% high and 3% (34 cases); dielectric constant κ 3% low and 37% (76 cases); Tauc gap 13% low and 23% (31 cases, and 1 with no value). Over amorphous materials of all sorts, they were 1% high and 2% for 50 bond lengths, and 1% high and 13% for 53 coordination numbers. No formation energy or thermal conductivity was compared.", "properties": {"density": {"bar": "met", "least_change_taken_as_resolved": "12%"}, "Young's modulus": {"bar": "missed, with an error in a change of 21% (23% among films), against a bar of 11% and 64% for predicting no change", "least_change_taken_as_resolved": "26%"}, "refractive index": {"bar": "missed, with an error in a change of 4.1% among films, against a bar of 3.5% and 19% for predicting no change", "least_change_taken_as_resolved": "7%"}, "dielectric constant κ": {"bar": "missed, with an error in a change of 37% (45% among films), against a bar of 15% and 90% for predicting no change", "least_change_taken_as_resolved": "57%"}, "Tauc gap": {"bar": "missed, with an error in a change of 23%, against a bar of 9% and 39% for predicting no change", "least_change_taken_as_resolved": "26%"}, "mean bond length": {"bar": "missed, with an error in a change of 2.7% among films, against a bar of 2% and 22% for predicting no change", "least_change_taken_as_resolved": "4%"}, "mean coordination number": {"bar": "missed, with an error in a change of 13% (15% among films), against a bar of 10% and 69% for predicting no change", "least_change_taken_as_resolved": "17%"}}}, "known_limit": "In the comparison with measurements, five of nine films with much La or Zr had a calculated κ of 1.6 to 1.8 times the measured one, though two of LaLuO₃ had a third too little. So a rise in κ that comes from adding either may not be real.", "density_g_per_cm3": {"mean": 6.732, "standard_error": 0.117, "cells": 6}, "youngs_modulus_gpa": {"mean": 56.617, "standard_error": 3.077, "cells": 6}, "refractive_index": {"mean": 2.286, "standard_error": 0.014, "cells": 3}, "static_dielectric_constant": {"mean": 22.992, "standard_error": 0.473, "cells": 3}, "tauc_gap_ev": {"mean": 3.303, "standard_error": 0.059, "cells": 3}, "mean_coordination": {"mean": 5.374, "standard_error": 0.046, "cells": 6}, "mean_bond_length_angstrom": {"mean": 2.235, "standard_error": 0.005, "cells": 6}, "formation_energy_ev_per_atom": {"mean": -2.695, "standard_error": 0.007, "cells": 6}, "reuss_lower_bound_on_youngs_modulus_gpa": 48.939, "neighbours": {"O": {"Pb": {"number": 1.467, "median_distance_angstrom": 2.408}, "Zr": {"number": 2.066, "median_distance_angstrom": 2.113}}, "Pb": {"O": {"number": 4.658, "median_distance_angstrom": 2.408}}, "Zr": {"O": {"number": 6.032, "median_distance_angstrom": 2.113}}}, "spectrum": {"note": "Near and below the gap it includes the defect states that so fast a quench leaves.", "photon_energy_ev": [2.3, 2.8, 3.3, 3.8, 4.3, 4.8, 5.3, 5.8, 6.3], "epsilon_2": [0.0, 0.0, 0.003, 0.428, 1.153, 2.527, 3.92, 5.006, 6.171]}, "notes_on_the_results": {"remarks": ["Cell 4 gave no response to a field. Its Born charges missed their sum rule by over 0.1 e an atom, as a stalled run's can, and it is left out.", "HSE06's highest filled and lowest empty levels at Γ, which may be a defect's, lie 3.38, 3.41, 3.59, 3.47 eV apart in the cells. It puts the six levels on each side of the gap 0.70 eV further apart, on average, than r²SCAN does.", "Tauc's line is fitted to the cells' mean r²SCAN spectrum of independent electrons, raised by that much, where α is 30,000 to 200,000 cm⁻¹. α first reaches 10,000 cm⁻¹ at 3.60 eV and 100,000 cm⁻¹ at 4.35 eV.", "The cells' own indices are 2.285, 2.312, 2.262, and those cells' mean density is 6.905 g/cm³."]}, "run_times": ["melt and quench on the learned potential PET-MAD-S 1.6 (with VASP's single points, to correct its pressure), 6 runs (98 to 101 atoms): 6,055 to 10,323 s each on 4 vCPUs (AMD EPYC).", "r²SCAN+rVV10 relaxation in VASP, 6 runs (98 to 101 atoms): 466 to 2,750 s each on 16 vCPUs (AMD EPYC, Intel Xeon).", "r²SCAN response to a field in VASP, 4 runs (98 to 101 atoms): 2,060 to 5,992 s each on 16 vCPUs (AMD EPYC, Intel Xeon).", "r²SCAN response to a field in VASP (again, by damped steps, as the Born charges had missed their sum rule), 3 runs (98 to 101 atoms): 5,328 to 7,805 s each on 16 vCPUs (AMD EPYC).", "r²SCAN+rVV10 force constants in VASP, 3 runs (98 to 101 atoms): 694 to 845 s each on 16 vCPUs (AMD EPYC, Intel Xeon).", "r²SCAN+rVV10 elastic constants in VASP, 6 runs (98 to 101 atoms): 989 to 2,576 s each on 16 vCPUs (AMD EPYC, Intel Xeon).", "HSE06 levels in VASP, 4 runs (98 to 101 atoms): 377 to 526 s each on 16 vCPUs (AMD EPYC, Intel Xeon).", "r²SCAN optical spectrum in VASP, 4 runs (98 to 101 atoms): 713 to 1,799 s each on 16 vCPUs (AMD EPYC, Intel Xeon).", "r²SCAN response to a field in VASP (again, by damped steps, as the Born charges had missed their sum rule), with no result: 3,591 s on 16 vCPUs (Intel Xeon)."]}